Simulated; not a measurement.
{"step": "NH2* + O* → NH* + OH*", "face": "Ir(100)", "about": "Part of a network of reactions for the thermal atomic layer deposition of Ir on itself. The slab was cut from the crystal at rev-vdW-DF2's lattice (a = 3.859 Å), and is 7.7 Å thick, with its lowest 60% of atoms held. In rev-vdW-DF2 its surface energy is 22% above that of the lowest face that was tried, (111). In rev-vdW-DF2's tests of this slab with Cl, CO and an adatom, a finer k-mesh than the energies' moved an energy of adsorption by up to 0.009 eV (0.5%), a wider cell (where the site was the same) by 0.02 eV (0.9%), and more held layers by 0.06 eV (3.3%), where the percentages are of those energies' mean size. This face is as it was cut. A real clean Ir(100) takes on a denser, nearly hexagonal top layer, which many adsorbates undo, and which wasn't calculated.", "method": "Plane-wave PAW DFT in our DFT code. rev-vdW-DF2 made the structures and vibrations, from starts that learned potentials proposed, and r²SCAN+rVV10, optB88-vdW and RPBE are single points on those structures. optB88-vdW is close kin to rev-vdW-DF2, so their agreement shows little, and RPBE has no dispersion, so it binds large fragments too weakly. A star marks what is adsorbed. Each fragment is alone in its cell on a clean face, where a film that grows is crowded and rough. Energies are electronic, with no zero-point energy unless they say so. The slab is Ir80, with its lowest 48 atoms held, in a cell of 1.19 nm² by 22.5 Å, with a dipole correction. Its k-mesh is 2×2 shifted for structures and 3×3 shifted for energies, which are extrapolated from a Gaussian smearing of 0.2 eV. Each energy had a search for lower electronic states. rev-vdW-DF2's also tested for a magnet, and the other methods have spin only where it found one. Wavenumbers are with the slab held still, so by the reduced mass the stretch of a bond to one of its atoms is too low, by up to about half where that atom is much the lighter. Reactants and products are each at their lowest found, and apart, from runs that aren't among those timed here. Atoms count as bonded within 1.22 times the sum of their covalent radii plus 0.1 Å, and hollows of different stacking aren't told apart.", "search": "The learned potential PET-MAD began 18 scans and 40 guesses with the bonds half made, and refined the lowest, which it also tried at 24 other places. Another learned potential climbed from 32 copies of the lowest tops. DFT tried 1 of the lowest paths, and a lower one may exist. Moves between sites and conformers are taken to be faster than the step. One calculator jumped between all these structures, which is the likely cause of any warning on its trajectory's energy.", "known_errors": ["Against 15 barriers of small molecules on Ru, Rh, Ir and NiAl, derived from measurements (three are those of functionals that match molecular beams, one of them RPBE), the mean absolute error was 0.41 eV (46% of the mean size) in rev-vdW-DF2, 0.50 (55%) in r²SCAN+rVV10, 0.35 (39%) in optB88-vdW and 0.16 (18%) in RPBE. On average rev-vdW-DF2 put the 7 from the gas 0.56 eV (77%) too low, the 5 splittings on the surface 0.29 eV (31%) too low and the 3 recombinations 0.28 eV (22%) too high. In rev-vdW-DF2, 29 differences between them of over 0.2 eV (0.87 on average) were 58% off, and 86% had the right sign. So rev-vdW-DF2 missed our pass mark (0.2 eV and 25%, with differences under 50% off and 85% right in sign). RPBE met it. Trends between faces are barely tested. No measured case had a halogen, a precursor or a large ligand, or was on Mo or a silicide.", "A random 162 steps were searched again on PET-MAD alone, about three times as hard and from another seed. In rev-vdW-DF2 its top was over 0.1 eV lower (about 14% of a typical barrier) in 24, and that much higher in 11. Only 10 of the lower ones were converged saddles that lead to the products, and those were at most 0.5 eV lower.", "As a test of the program alone, VASP made r²SCAN+rVV10 single points on the same structures for 1099 steps of smaller fragments without spin. Its barriers differed from our DFT code's by a mean 0.004 eV (0.6% of their mean size), and by at most 0.03."], "outcome": "The top is a saddle that was converged on DFT's forces, with a negative curvature along its mode. DFT relaxations from its two sides gave the structures before and after it. Those could stop at 0.05 eV/Å, so either may be a shelf and no true minimum.", "top_above_the_reactants_eV": {"rev-vdW-DF2": 0.3, "r²SCAN+rVV10": 0.3, "optB88-vdW": 0.33, "RPBE": 0.36, "range": "0.06 eV, 19% of their mean size (0.03 eV without RPBE)"}, "reaction_energy_eV": {"rev-vdW-DF2": 0.15, "r²SCAN+rVV10": 0.09, "optB88-vdW": 0.2, "RPBE": 0.23, "range": "0.14 eV, 84% of their mean size (0.11 eV without RPBE)", "signs": "agree"}, "rates": {"about": "By transition-state theory, at kT/h over the highest in free energy of the top and the two sides, with no tunnelling, diffusion or count of equivalent paths. Where two fragments meet, a constant is per site, and is to be multiplied by both coverages. The adsorbate's atoms vibrate harmonically on a rigid slab, with imaginary modes and those under 50 cm⁻¹ raised to that, which understates the entropy of what is loosely bound.", "°C": [200, 300, 400], "forward": {"rev-vdW-DF2_zero_point_change_to_the_top_eV": -0.11, "rev-vdW-DF2_prefactor_over_the_top_at_300_°C_per_s": "3.0e+12", "log10_rate_constant_per_s": {"rev-vdW-DF2": [10.4, 10.8, 11.1], "r²SCAN+rVV10": [10.4, 10.8, 11.0], "optB88-vdW": [10.1, 10.5, 10.8], "RPBE": [9.7, 10.2, 10.6], "range": [0.7, 0.6, 0.5], "range_without_RPBE": [0.3, 0.3, 0.3]}}, "backward": {"rev-vdW-DF2_zero_point_change_to_the_top_eV": -0.06, "rev-vdW-DF2_prefactor_over_the_top_at_300_°C_per_s": "2.0e+12", "log10_rate_constant_per_s": {"rev-vdW-DF2": [11.3, 11.5, 11.6], "r²SCAN+rVV10": [10.7, 11.0, 11.1], "optB88-vdW": [11.5, 11.6, 11.7], "RPBE": [11.5, 11.6, 11.7], "range": [0.8, 0.6, 0.6], "range_without_RPBE": [0.8, 0.6, 0.6]}}}, "in_rev-vdW-DF2": {"apart": {"NH2*": "N to 2 Ir", "O*": "O to 2 Ir", "NH*": "N to 4 Ir", "OH*": "O to 2 Ir"}, "along_the_path": {"before": {"eV_against_the_top_on_the_structures_mesh": -0.49, "parting_N1–H3_Å": 1.03, "forming_H3–O4_Å": 1.94, "bonded": "N to 2 Ir; O to 2 Ir"}, "top": {"eV_against_the_top_on_the_structures_mesh": 0.0, "parting_N1–H3_Å": 1.49, "forming_H3–O4_Å": 1.07, "bonded": "N to 2 Ir; O to 2 Ir"}, "after": {"eV_against_the_top_on_the_structures_mesh": 0.0, "parting_N1–H3_Å": 1.71, "forming_H3–O4_Å": 1.02, "bonded": "N to 2 Ir; O to 2 Ir"}}, "at_the_top": {"bonds_to_the_slab_Å": {"N1–Ir(s)": [2.0, 2.0], "O4–Ir(s)": [2.05, 2.05]}, "own_bonds_Å": {"N1–H2": 1.03, "H3–O4": 1.07}, "bader_charge_e": -0.95, "bader_charges_e": {"N1": -0.97, "H2": 0.39, "H3": 0.57, "O4": -0.93}, "work_function_eV": {"clean": 5.81, "with_it": 5.59}, "d_band_centre_of_the_bonded_atoms_when_clean_eV": -2.02, "largest_move_of_a_slab_atom_Å": 0.12, "wavenumbers_cm-1": "187i 252 365 439 491 520 700 853 1121 1195 1816 3351", "structure_Å": "N1 0.00 0.00 1.49; H2 0.00 -0.68 2.26; H3 0.00 1.47 1.78; O4 0.00 2.51 1.53; Ir(s) -1.43 -0.13 0.09; Ir(s) 1.43 -0.13 0.09; Ir(s) -1.43 2.68 0.07; Ir(s) 1.43 2.68 0.07"}}, "notes_on_the_results": {"doubts": ["The minimum just before the top, with the reactants side by side, lies 0.23 eV below them apart, so the barrier from there is that much higher."]}, "run_times": ["a search for a fragment's poses with the learned potential PET-MAD (83 atoms): 118 s on 16 vCPUs (AMD EPYC).", "a search for a step's saddles with the learned potential PET-MAD (84 atoms): 1,364 s on 16 vCPUs (AMD EPYC).", "rev-vdW-DF2 search for a saddle and its ends in our DFT code, with the learned potential PET-MAD choosing the steps (84 atoms): 617 s on 16 vCPUs (Intel Xeon).", "rev-vdW-DF2 relaxation of a slab in our DFT code (80 atoms): 58 s on 16 vCPUs (Intel Xeon).", "rev-vdW-DF2 single point on a slab in our DFT code, with a search for lower electronic states, 3 runs (80 to 84 atoms): 42 to 808 s each on 16 vCPUs (AMD EPYC, Intel Xeon).", "r²SCAN+rVV10 single point on a slab in our DFT code, with a search for lower electronic states, 2 runs (80 to 84 atoms): 184 to 219 s each on 16 vCPUs (AMD EPYC).", "optB88-vdW single point on a slab in our DFT code, with a search for lower electronic states, 2 runs (80 to 84 atoms): 70 to 99 s each on 16 vCPUs (AMD EPYC, Intel Xeon).", "RPBE single point on a slab in our DFT code, with a search for lower electronic states, 2 runs (80 to 84 atoms): 84 to 146 s each on 16 vCPUs (Intel Xeon).", "searches for saddles and their ends with a learned potential, and not DFT (84 atoms): 15 s on one shared H100.", "rev-vdW-DF2 force constants of an adsorbate by finite differences in our DFT code (84 atoms): 579 s on 16 vCPUs (AMD EPYC)."]}